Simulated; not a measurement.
{"formula": "SrLa2Rh", "space_group": "P6_3/mmc", "property": "magnetic ground state among collinear orders", "method": {"name": "r²SCAN", "program": "dft", "known_error": "On metals with no moment on V to Ni or in an f shell in our tests, it told rightly whether a magnet has a net moment or is an antiferromagnet in 4 of 7, gave moments to 7 of 18 that have no magnetic order, and made weak magnets' moments several times too large. Its competing phases and elements may have used any of our builds. Put on one zero, their energies agreed within 0.13 meV per atom in nine of ten, but about one magnetic run in fifty ended in another state."}, "notes": ["The moments are spins alone, and a site's is that within a sphere whose radius is about 0.4 of its atom's shortest bond.", "The polarisation is averaged over about 0.1 eV.", "r²SCAN can give a metal moments that are too large, or that the real one lacks, and can choose the wrong order."], "caution": "Some of these results are doubtful; see the notes after them.", "values": {"magnetic_order": "ferromagnetic", "kind_of_order_is_decided_in_this_method": false, "net_moment_μB_per_formula_unit": 0.54, "magnetisation_T": 0.04, "site_moments_μB": {"Sr": 0.06, "Rh": 0.03}, "spin_polarisation_at_fermi_level_percent": 16, "list_of_orders": [{"order": "parallel spins", "energy_meV_per_magnetic_atom": 0}, {"order": "no moments", "energy_meV_per_magnetic_atom": 44}]}, "structure": {"cell": {"a": 4.201, "c": 20.623}, "sites": [["Sr", "2c", "1/3", "2/3", 0.25], ["La", "4f", "1/3", "2/3", 0.5742], ["Rh", "2a", 0, 0, 0]], "relaxed_in": "r²SCAN", "starting_structure": "a calculated one from the Alexandria database"}, "ground_state": {"method": "r²SCAN", "program": "dft", "energy_above_hull_meV_per_atom": null}, "notes_on_the_results": {"notes": ["A rougher run with slight opposed spins ended close enough in energy to parallel spins that those may not be the lowest, so the kind of order isn't decided.", "By their coarse meshes of k-points, the list's energies can be several meV off.", "This is the lowest state found from eight collinear starts. The list's distances and energies, per Sr, are from rougher runs with fewer k-points, on the structure relaxed from parallel spins. With the two compared states relaxed and with the full k-points, the best other state lies 44 meV per Sr higher. Most of the moment lies outside the spheres of the atoms that count as magnetic, so these energies aren't couplings between those atoms' spins. One rougher run, whose opposed spins are slight within the atomic spheres, ended 22 meV per Sr above parallel spins, and isn't counted among the other states. So parallel spins may lead by less or not at all."]}}